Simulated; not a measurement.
{"formula": "Rb2BiNpO6", "space_group": "Fm-3m", "property": "electric field gradients and quadrupole couplings", "method": {"name": "r²SCAN", "program": "dft", "known_error": "In our tests on 74 crystals, 83 quadrupole couplings of various elements lay typically 10% from the measured ones, and within 25% four times in five, though small ones can be far off."}, "notes": ["The gradients are for atoms at rest. Vzz is the tensor's principal value of largest size. A coupling is the size of eQVzz/h, for the isotope's tabulated quadrupole moment Q (Stone, IAEA, INDC(NDS)-0833, 2021).", "Spin–orbit coupling is left out, which can move the gradients at and beside Bi and Np. In our tests it moved some heavy elements' by next to nothing, and Bi's in Bi₂Se₃ by over half.", "The remaining notes are on the crystal's structure and ground state.", "Where empty 5f levels set the gap, that in r²SCAN can be far narrower than a hybrid functional's, and we haven't tested it against measurement.", "With spin–orbit coupling a gap in r²SCAN is usually too narrow, so it needn't be nearer the real one than the gap without."], "values": {"sites": {"Rb": {"Vzz_1e21_V_per_m2": 0.0}, "Bi": {"Vzz_1e21_V_per_m2": 0.0}, "Np": {"Vzz_1e21_V_per_m2": 0.0}, "O": {"Vzz_1e21_V_per_m2": 6.28, "asymmetry": 0.0, "Vzz_axis": "along ⟨100⟩ (towards a neighbouring Np)", "isotope": "17O", "quadrupole_coupling_size_MHz": 3.89, "highest_NQR_line_MHz": 1.17}}}, "structure": {"cell": {"a": 8.726}, "sites": [["Rb", "8c", 0.25, 0.25, 0.25], ["Bi", "4a", 0, 0, 0], ["Np", "4b", 0.5, 0.5, 0.5], ["O", "24e", 0.2682, 0, 0]], "relaxed_in": "r²SCAN", "starting_structure": "a calculated one from the Alexandria database"}, "ground_state": {"method": "r²SCAN", "program": "dft", "energy_above_hull_meV_per_atom": 31, "magnetic_order": "none"}, "notes_on_the_results": {"notes": ["Among the atoms of O, Vzz lies along 3 different directions.", "By Löwdin's projections, O's p orbital along the axis of Vzz holds 1.47 electrons, and the two across it 1.69 each on average. These counts move charge from anions to cations, so they compare only between sites with like neighbours, and to about 0.03 electron. In our tests such counts followed large changes of a gradient, but not always those of about 10%."]}, "run_times": {"this_property": ["r²SCAN single point with electric field gradients (10 atoms, 6×6×6 k-mesh): 7 s on 4 vCPUs (Intel Xeon).", "r²SCAN single point (10 atoms, 6×6×6 k-mesh): 7 s on 4 vCPUs (Intel Xeon).", "Together these used 56 vCPU-seconds."]}}